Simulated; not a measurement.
{"material": "amorphous Si₈₀Ti₂₀ oxide", "family": "silicate glasses and oxynitrides", "design": {"base": "Si", "second": "Ti", "second_percent": 20, "third": null, "third_percent": 0, "fourth": null, "fourth_percent": 0, "nitrogen": 0}, "nominal_atomic_percent": {"O": 66.67, "Si": 26.67, "Ti": 6.67}, "method": "One cell of this glass, which learned potentials quenched from the melt and DFT then relaxed. One cell's values scatter about the glass's. Springs kept the hot anions from pairing. So fast a quench leaves more disorder than a real glass has, and the composition may really crystallise or unmix. VASP then calculated the cells in r²SCAN+rVV10 at one k-point, without spin. A cell counts as relaxed if no force is over 0.15 eV/Å. A learned potential proposes how the ions follow a strain or a field, and directions in which it slides are pinned. That can leave one cell's modulus a fifth too high. The moduli are Voigt's averages, an upper bound. Neighbours are counted within 1.32 times the cation's usual distance to its three nearest anions, and their means are over the cations. The mean bond length averages each kind of bond's median. The formation energy is from the elements' crystals and molecules, whose runs had their own cutoff and k-meshes, with no correction. The electrons' responses are plain r²SCAN's. The spectrum is of independent electrons on a finer mesh, with the empty bands raised by HSE06's shift. Tauc's line is fitted where α is 30,000 to 200,000 per cm, and no gap is given where it ends well below the cells' lowest transitions. The index is at 633 nm, from ε∞ in a finite field, with that spectrum's dispersion.", "check_against_measurements": {"summary": "Against measurements on dense films and bulk glasses of oxides and oxynitrides, this method's mean error, and its root-mean-square error in a change, were: density 1% low and 5% (45 cases); Young's modulus 18% low and 21% (29 cases); index 1% high and 3% (34 cases); dielectric constant κ 3% low and 37% (76 cases); Tauc gap 13% low and 23% (31 cases, and 1 with no value). Over amorphous materials of all sorts, they were 1% high and 2% for 50 bond lengths, and 1% high and 13% for 53 coordination numbers. No formation energy or thermal conductivity was compared.", "properties": {"density": {"bar": "met", "least_change_taken_as_resolved": "12%"}, "Young's modulus": {"bar": "missed, with an error in a change of 21% (23% among films), against a bar of 11% and 64% for predicting no change", "least_change_taken_as_resolved": "26%"}, "refractive index": {"bar": "missed, with an error in a change of 4.1% among films, against a bar of 3.5% and 19% for predicting no change", "least_change_taken_as_resolved": "7%"}, "dielectric constant κ": {"bar": "missed, with an error in a change of 37% (45% among films), against a bar of 15% and 90% for predicting no change", "least_change_taken_as_resolved": "45%"}, "Tauc gap": {"bar": "missed, with an error in a change of 23%, against a bar of 9% and 39% for predicting no change", "least_change_taken_as_resolved": "26%"}, "mean bond length": {"bar": "missed, with an error in a change of 2.7% among films, against a bar of 2% and 22% for predicting no change", "least_change_taken_as_resolved": "4%"}, "mean coordination number": {"bar": "missed, with an error in a change of 13% (15% among films), against a bar of 10% and 69% for predicting no change", "least_change_taken_as_resolved": "17%"}}}, "atoms_in_the_cell": {"O": 68, "Si": 27, "Ti": 7}, "density_g_per_cm3": 2.257, "youngs_modulus_gpa": 56.253, "mean_coordination": 4.0, "mean_bond_length_angstrom": 1.661, "formation_energy_ev_per_atom": -3.038, "static_dielectric_constant": 4.583, "refractive_index": 1.548, "tauc_gap_ev": 5.382, "bulk_modulus_gpa": 32.782, "shear_modulus_gpa": 23.168, "electronic_dielectric_constant": 2.351, "hse06_gap_between_levels_at_gamma_ev": 5.486, "failures": [], "structure_from_the_learned_potential": {"cubic_cell_side_angstrom": 11.677, "positions_angstrom": {"O": [[5.367, 4.596, 4.933], [6.037, 7.804, 10.778], [6.682, 0.941, 1.635], [9.056, 11.391, 11.495], [3.224, 4.064, 0.675], [9.409, 4.419, 11.017], [3.578, 8.444, 6.802], [2.841, 4.201, 5.257], [10.924, 2.406, 0.201], [3.725, 2.32, 10.295], [2.226, 4.344, 9.375], [5.649, 0.908, 10.994], [10.863, 1.124, 4.512], [5.714, 3.198, 0.757], [3.323, 8.315, 0.762], [7.645, 0.44, 9.332], [10.913, 8.672, 9.234], [1.392, 9.165, 10.755], [6.921, 2.742, 6.799], [3.793, 8.746, 9.861], [3.365, 10.805, 11.396], [0.991, 1.817, 9.088], [5.286, 0.523, 5.859], [1.154, 3.505, 7.15], [11.288, 0.03, 1.176], [4.149, 3.503, 3.063], [1.48, 9.349, 8.116], [10.429, 6.949, 1.625], [7.436, 1.734, 4.015], [5.941, 10.268, 9.925], [5.221, 8.48, 2.936], [2.046, 8.8, 3.223], [1.677, 9.815, 5.588], [11.108, 0.678, 7.337], [6.795, 10.929, 3.598], [1.584, 1.291, 0.081], [3.6, 6.093, 3.414], [5.796, 9.252, 5.682], [7.955, 7.95, 1.858], [1.602, 1.93, 4.997], [4.741, 5.455, 10.396], [3.384, 2.063, 6.893], [7.721, 5.118, 6.139], [6.95, 6.415, 3.984], [9.957, 9.564, 1.57], [1.246, 11.389, 3.558], [9.517, 6.402, 9.254], [7.282, 5.582, 10.488], [8.348, 4.169, 8.539], [1.372, 6.663, 1.61], [9.479, 3.056, 6.417], [7.956, 2.089, 11.287], [0.66, 2.024, 2.495], [9.012, 0.173, 2.454], [0.126, 11.096, 9.578], [5.889, 6.141, 1.073], [3.27, 11.076, 7.227], [9.235, 8.066, 11.229], [8.432, 0.411, 6.189], [11.436, 3.953, 9.622], [0.019, 4.729, 0.606], [11.557, 6.875, 10.961], [5.589, 6.724, 6.273], [10.036, 1.363, 9.615], [5.824, 8.373, 8.197], [3.878, 1.532, 1.416], [3.71, 10.622, 4.056], [5.146, 0.696, 8.43]], "Si": [[0.573, 9.562, 9.417], [2.148, 10.168, 4.084], [3.941, 4.679, 4.158], [0.023, 6.327, 0.807], [0.297, 1.475, 1.011], [6.082, 0.144, 9.607], [2.521, 9.666, 6.952], [10.3, 7.499, 10.143], [6.441, 5.714, 5.352], [10.903, 3.86, 11.168], [11.406, 0.817, 8.918], [9.802, 11.124, 1.243], [2.256, 2.934, 6.077], [2.959, 9.253, 11.165], [5.18, 8.194, 6.74], [6.525, 1.854, 0.34], [8.735, 0.91, 10.444], [5.965, 6.222, 11.118], [1.046, 3.418, 8.778], [8.638, 5.138, 9.79], [5.398, 8.783, 9.686], [7.519, 0.532, 2.927], [4.232, 3.117, 1.53], [0.683, 1.196, 3.893], [9.393, 8.116, 1.164], [4.228, 0.687, 7.089], [8.148, 3.807, 6.986]], "Ti": [[2.81, 7.457, 2.307], [10.001, 1.331, 6.08], [5.37, 9.927, 4.072], [3.318, 0.947, 11.483], [6.933, 1.312, 5.717], [3.553, 4.083, 10.556], [6.453, 7.199, 2.446]]}}, "structure_relaxed_by_dft": {"cubic_cell_side_angstrom": 11.709, "positions_angstrom": {"O": [[5.345, 4.623, 4.958], [6.058, 7.8, 10.789], [6.698, 1.097, 1.69], [9.06, 11.453, 11.534], [3.192, 4.074, 0.616], [9.454, 4.372, 11.021], [3.622, 8.494, 6.819], [2.832, 4.185, 5.231], [11.006, 2.396, 0.189], [3.747, 2.275, 10.327], [2.28, 4.307, 9.365], [5.684, 0.883, 11.056], [10.895, 1.152, 4.526], [5.68, 3.242, 0.671], [3.326, 8.285, 0.75], [7.656, 0.439, 9.357], [10.976, 8.664, 9.239], [1.41, 9.205, 10.782], [6.933, 2.711, 6.859], [3.817, 8.767, 9.89], [3.418, 10.796, 11.477], [0.988, 1.803, 9.131], [5.328, 0.503, 5.908], [1.173, 3.472, 7.164], [11.299, 0.016, 1.188], [4.174, 3.576, 3.013], [1.511, 9.397, 8.145], [10.414, 6.985, 1.614], [7.509, 1.787, 4.087], [5.966, 10.285, 9.977], [5.273, 8.558, 2.945], [2.08, 8.84, 3.208], [1.708, 9.827, 5.599], [11.142, 0.688, 7.359], [6.797, 11.046, 3.608], [1.603, 1.223, 0.083], [3.606, 6.136, 3.43], [5.835, 9.308, 5.689], [7.922, 7.938, 1.796], [1.627, 1.898, 5.012], [4.789, 5.44, 10.387], [3.42, 2.072, 6.905], [7.707, 5.092, 6.142], [6.946, 6.412, 3.966], [9.896, 9.611, 1.593], [1.239, 11.404, 3.58], [9.534, 6.404, 9.31], [7.336, 5.582, 10.624], [8.308, 4.202, 8.579], [1.329, 6.689, 1.638], [9.493, 3.058, 6.486], [7.963, 2.119, 11.288], [0.688, 2.0, 2.495], [9.018, 0.228, 2.451], [0.095, 11.109, 9.599], [5.808, 6.167, 1.081], [3.278, 11.123, 7.247], [9.277, 8.132, 11.237], [8.487, 0.404, 6.237], [11.518, 3.965, 9.661], [11.698, 4.747, 0.624], [11.582, 6.897, 11.003], [5.634, 6.771, 6.273], [10.056, 1.369, 9.639], [5.852, 8.418, 8.214], [3.88, 1.561, 1.416], [3.732, 10.661, 4.083], [5.144, 0.679, 8.487]], "Si": [[0.585, 9.583, 9.438], [2.169, 10.196, 4.095], [3.938, 4.702, 4.152], [11.693, 6.347, 0.821], [0.317, 1.443, 1.012], [6.096, 0.13, 9.655], [2.545, 9.701, 6.97], [10.333, 7.52, 10.165], [6.447, 5.727, 5.35], [10.958, 3.854, 11.198], [11.427, 0.809, 8.948], [9.799, 11.176, 1.254], [2.276, 2.919, 6.081], [2.979, 9.259, 11.2], [5.223, 8.241, 6.747], [6.537, 1.898, 0.324], [8.746, 0.926, 10.464], [5.974, 6.223, 11.159], [1.07, 3.399, 8.797], [8.653, 5.138, 9.846], [5.424, 8.801, 9.712], [7.543, 0.619, 2.954], [4.218, 3.153, 1.487], [0.688, 1.188, 3.907], [9.379, 8.154, 1.147], [4.254, 0.689, 7.123], [8.143, 3.802, 7.026]], "Ti": [[2.786, 7.464, 2.301], [10.033, 1.344, 6.106], [5.405, 9.991, 4.083], [3.343, 0.913, 11.528], [6.98, 1.287, 5.764], [3.603, 4.053, 10.544], [6.429, 7.219, 2.442]]}}, "run_times": ["melt and quench on the learned potential PET-MAD-S 1.6 (with VASP's single points, to correct its pressure), 6 runs (99 to 102 atoms): 5,680 to 7,002 s each on 4 vCPUs (AMD EPYC, Intel Xeon).", "r²SCAN+rVV10 relaxation in VASP, 6 runs (99 to 102 atoms): 260 to 1,578 s each on 16 vCPUs (AMD EPYC, Intel Xeon).", "r²SCAN response to a field in VASP, 4 runs (99 to 102 atoms): 835 to 1,835 s each on 16 vCPUs (AMD EPYC, Intel Xeon).", "r²SCAN+rVV10 force constants in VASP, 4 runs (99 to 102 atoms): 599 to 1,009 s each on 16 vCPUs (AMD EPYC).", "r²SCAN+rVV10 elastic constants in VASP, 6 runs (99 to 102 atoms): 783 to 1,537 s each on 16 vCPUs (AMD EPYC, Intel Xeon).", "HSE06 levels in VASP, 4 runs (99 to 102 atoms): 143 to 212 s each on 16 vCPUs (AMD EPYC).", "r²SCAN optical spectrum in VASP, 4 runs (99 to 102 atoms): 627 to 891 s each on 16 vCPUs (AMD EPYC).", "r²SCAN response to a field in VASP (again, by damped steps, as the Born charges had missed their sum rule), 2 runs (99 to 102 atoms): 1,043 to 1,167 s each on 16 vCPUs (Intel Xeon)."]}